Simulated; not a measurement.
{"formula": "LiTlSnTe2", "space_group": "C2/m", "property": "relaxed structure and formation energy", "method": {"name": "r²SCAN+rVV10", "program": "our DFT code"}, "notes": ["The values with spin–orbit coupling rest on a further run, with no atom moved. All the others leave it out. In our tests on six compounds, our DFT code and VASP differed by 0.01 eV per atom on average in the coupling's effect on the formation energy.", "The hull is built from a list of measured and predicted phases of these elements, in the same method. Most of those were relaxed by a learned potential and then loosely by DFT, which in a few left the potential's cell as it was.", "Without spin–orbit coupling, which lowers free atoms of Tl, Pb, Bi and Po, the cohesive energy is too high.", "A label such as Te1 counts that element's sites, in the structure's order.", "The formation energy is relative to bcc Li, hcp Tl, grey Sn and trigonal Te.", "Our list of phases has no other structure of this formula, so none was compared.", "Without spin–orbit coupling, a narrow gap in r²SCAN+rVV10 of a compound of Sb, Te, Hg or Tl can be too wide as well as too narrow.", "With spin–orbit coupling a gap in r²SCAN+rVV10 is usually too narrow, so it needn't be nearer the real one than the gap without."], "caution": "Some of these results are doubtful; see the notes after them.", "values": {"formation_energy_eV_per_atom": -0.518, "energy_above_hull_meV_per_atom": 54, "cohesive_energy_eV_per_atom": 3.01, "band_gap_eV": 0.62, "gap_is_direct": false, "least_direct_gap_eV": 1.03, "density_g_per_cm3": 6.15, "volume_Å3_per_atom": 31.63, "magnetic_order": "none", "formation_energy_with_spin_orbit_eV_per_atom": -0.49, "band_gap_with_spin_orbit_eV": 0.52, "least_direct_gap_with_spin_orbit_eV": 0.86, "dimensions_of_bonding": 3, "is_polar": false, "nearest_neighbours_Å": {"Li–Te": 2.73, "Sn–Te": 2.93, "Tl–Te": 3.31}, "neighbours": {"Li": "4 Te (2 at 2.73, 1 at 2.80 and 1 at 2.83 Å) [LiTe₄ tetrahedron, angles 105 to 114°]", "Tl": "5 Te (2 at 3.31, 1 at 3.33 and 2 at 3.63 Å) and 2 Sn at 3.55 Å [1 more Te at 4.24 Å]", "Sn": "3 Te (1 at 2.93 and 2 at 2.96 Å) and 2 Tl at 3.55 Å [SnTe₃, with angles of 97 and 98°]", "Te1": "2 Li at 2.80 and 2.83 Å, 2 Sn at 2.96 Å and 2 Tl at 3.63 Å", "Te2": "2 Li at 2.73 Å, 1 Sn at 2.93 Å and 3 Tl (2 at 3.31 and 1 at 3.33 Å)"}, "shortest_distances_of_other_pairs_Å": {"Li–Li": 3.08, "Li–Sn": 3.62}, "lowest_mixture_of_other_formulas": [{"formula": "Tl4SnTe3", "space_group": "I4/mcm", "share_of_atoms": 0.4, "formation_energy_eV_per_atom": -0.332, "structure_is_from": "the Materials Project"}, {"formula": "Li2Te", "space_group": "Fm-3m", "share_of_atoms": 0.3, "formation_energy_eV_per_atom": -1.178, "structure_is_from": "the Materials Project"}, {"formula": "SnTe", "space_group": "Fm-3m", "share_of_atoms": 0.3, "formation_energy_eV_per_atom": -0.283, "structure_is_from": "the Materials Project"}], "energy_above_that_mixture_meV_per_atom": 54}, "structure": {"cell": {"a": 17.018, "b": 4.451, "c": 10.377, "beta": 126.42}, "sites": [["Li", "4i", 0.0652, 0, 0.1846], ["Tl", "4i", 0.1964, 0, 0.6599], ["Sn", "4i", 0.4095, 0, 0.2164], ["Te", "4i", 0.1413, 0, 0.0082], ["Te", "4i", 0.3799, 0, 0.6276]], "relaxed_in": "r²SCAN+rVV10", "before_relaxation": {"source": "a calculated one from the Alexandria database", "space_group": "C2/m", "cell": {"a": 17.002, "b": 4.518, "c": 10.541, "beta": 125.36}, "sites": [["Li", "4i", 0.0629, 0, 0.1858], ["Tl", "4i", 0.1983, 0, 0.6536], ["Sn", "4i", 0.4004, 0, 0.2045], ["Te", "4i", 0.1422, 0, 0.0125], ["Te", "4i", 0.3853, 0, 0.6303]]}}, "notes_on_the_results": {"notes": ["DFT reaches this structure both by itself and after a learned potential has taken the relaxation's first steps. No distortion of lower symmetry was looked for, except any that an order of spins or orbitals brings, so the crystal may be unstable against one.", "With a gap as narrow as this crystal's, r²SCAN+rVV10 can put the wrong valley lowest, as it does in Ge.", "Through its 4 Te, Li shares edges with 1 Li, 3 Tl and 2 Sn, and corners with 2 Li (Li–Te–Li 109°), 4 Tl and 2 Sn. Through its 5 Te, Tl shares edges with 3 Li, 4 Tl and 1 Sn, and corners with 4 Li and 5 Sn. Through its 3 Te, Sn shares edges with 2 Li and 1 Tl, and corners with 2 Li, 5 Tl and 2 Sn (Sn–Te–Sn 98°).", "No moments survive from a start with parallel spins.", "The band gap is indirect, from a point near k = (0.13, 0, 0.26) to a point near k = (0.69, 0, −0.47). The least direct gap lies at a point near k = (0.57, 0, −0.4). Here k is in the reciprocal axes of the conventional cell."], "on_the_method": {"known_error": "On compounds with a large volume per atom in our tests, it missed measured formation enthalpies by 0.06 eV per atom and volumes by 1.7% on average. Its competing phases and elements may have used any of our builds. Put on one zero, their energies agreed within 0.13 meV per atom in nine of ten, but about one magnetic run in fifty ended in another state."}}, "run_times": {"relaxation_and_ground_state": ["The learned potential PET-MAD, first guess at the structure, which DFT may not use (10 atoms): 12 s on 4 vCPUs (AMD EPYC).", "Our DFT code, r²SCAN+rVV10 single point, 3 runs (10 atoms): from 11 s (40 k-points) to 19 s (36 k-points, spin-polarised) on 4 vCPUs (Intel Xeon), summing to 48 s.", "Our DFT code, r²SCAN+rVV10 relaxation, 3 runs (10 atoms): from 9 s (135 k-points, 2 steps) to 22 s (60 k-points, 10 steps) on 16 vCPUs (Intel Xeon), summing to 42 s.", "Our DFT code, r²SCAN+rVV10 relaxation (10 atoms, 24 k-points, 7 steps): 19 s on 4 vCPUs (Intel Xeon).", "Our DFT code, r²SCAN+rVV10 single point with band energies, 5 runs (10 atoms, 81 k-points): from 9 s (bands at 45 k-points) to 20 s (bands at 134 k-points) on 16 vCPUs (Intel Xeon), summing to 72 s.", "Our DFT code, r²SCAN+rVV10+SOC single point with band energies, 2 runs (10 atoms, 40 k-points): 6 s (bands at 14 k-points) and 21 s (with a search for the band edges over many further k-points) on 16 vCPUs.", "Together these used 43 vCPU-minutes."]}}